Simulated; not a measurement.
{"formula": "Sc2Ni2Al", "space_group": "Immm", "property": "Bader charges", "method": {"name": "r²SCAN, with Bader's analysis of the density", "program": "our DFT code", "known_error": "In our tests on over 100 crystals, our DFT code's and VASP's mean charges of an element differed by 0.01 e in the median, and by about 0.3 e at most, in perchlorates, where our DFT code's match a calculation with all the electrons."}, "notes": ["A Bader charge is not an oxidation state: in a salt it's usually smaller, and in an alloy it also counts how the atoms share the space.", "Our own script averages the atoms' charges, and gives any maximum of the density on a bond between two like atoms of a non-metal or metalloid to those atoms.", "Electrons between the atoms, as in an electride, count as an atom's unless the density has a maximum there."], "values": {"mean_charges_e": {"Sc": 1.5, "Ni": -1.85, "Al": 0.7}, "mean_basin_volumes_Å3": {"Sc": 11.4, "Ni": 21.7, "Al": 13.7}}, "structure": {"cell": {"a": 4.1, "b": 5.144, "c": 7.582}, "sites": [["Sc", "4i", 0, 0, 0.2963], ["Ni", "4g", 0, 0.269, 0], ["Al", "2b", 0, 0.5, 0.5]], "relaxed_in": "r²SCAN", "starting_structure": "a calculated one from the Open Quantum Materials Database"}, "ground_state": {"method": "r²SCAN", "program": "our DFT code", "energy_above_hull_meV_per_atom": 0, "magnetic_order": "none"}, "run_times": {"this_property": ["Our DFT code, r²SCAN single point with Bader charges (5 atoms, 1,152 k-points): 20 s on 4 vCPUs (AMD EPYC)."]}}